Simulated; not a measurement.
{"formula": "LaSc2Ga", "space_group": "P4/mmm", "property": "altermagnetism and spin splitting", "method": {"name": "r²SCAN", "program": "dft", "known_error": "Its classing of a given order agreed with a second analysis for all 137 antiferromagnets in our tests, so it is as sure as the calculated order and structure."}, "caution": "The crystal's structure or ground state is in some doubt; see the notes after the results.", "values": {"is_altermagnet": false, "largest_spin_moment_within_a_sphere_μB": 0.28}, "structure": {"cell": {"a": 3.402, "c": 8.431}, "sites": [["La", "1a", 0, 0, 0], ["Sc", "2h", 0.5, 0.5, 0.3039], ["Ga", "1b", 0, 0, 0.5]], "relaxed_in": "r²SCAN", "starting_structure": "a calculated one from the Alexandria database"}, "ground_state": {"method": "r²SCAN", "program": "dft", "energy_above_hull_meV_per_atom": 106, "magnetic_order": "antiferromagnetic", "kind_of_order_is_decided_in_this_method": false}, "notes_on_the_results": {"notes": ["In the calculated order, spins are parallel out to 4.81 Å, and opposed in all of the Sc–Sc pairs at 5.12 Å and in none at 5.84 Å. The real crystal's pattern can be another.", "It isn't an altermagnet, since a translation takes one spin's atoms to the other's, which makes the two spins' bands the same at every k-point. None of the orders that were searched is one.", "The remaining notes are on the crystal's structure and ground state.", "The magnetic order is undecided, since the lowest states are too close to rank with confidence. DFT often gives a metal weak moments that the real one lacks, so this one's may not be real."]}}